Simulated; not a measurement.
{"formula": "WFe2Ir", "space_group": "I-4m2", "property": "plasma frequency and Fermi velocity", "method": {"name": "r²SCAN", "program": "The DFT code and BoltzTraP2 26.3.1", "known_error": "In our tests on 28 metals, its plasma frequencies missed the measured ones by 13% in the median and were mostly too high, most of all in the magnets Fe and FeSn, at 1.7 and 2.6 times the measured."}, "notes": ["BoltzTraP2 interpolated the bands from 330 irreducible k-points. The sums over the Fermi surface are at 300 K, without spin–orbit coupling. The plasma frequency is Drude's, unscreened. All electrons are taken to have one mean free path λ, which isn't calculated. Correlations that make electrons heavier are left out.", "These are the figures of the magnetic order that is given, and can change much with that order.", "The remaining notes are on the crystal's structure and ground state.", "r²SCAN puts the magnetic metals Cr, Fe and Co too low in energy beside many of their compounds, so one that has been made can seem unstable, most of all where that element is among its competing phases.", "r²SCAN can give a metal moments that are too large, or that the real one lacks, and can choose the wrong order."], "structure": {"cell": {"a": 3.724, "c": 7.701}, "sites": [["W", "2a", 0, 0, 0], ["Fe", "2b", 0, 0, 0.5], ["Fe", "2c", 0, 0.5, 0.25], ["Ir", "2d", 0, 0.5, 0.75]], "relaxed_in": "r²SCAN", "starting_structure": "a calculated one from the Alexandria database"}, "values": {"plasma_frequency_eV": 4.44, "rms_fermi_velocity_1e5_m_per_s": 3.78, "resistivity_times_mean_free_path_1e-16_ohm_m2": 10.6, "lowest_plasma_frequency_eV": 4.4, "highest_plasma_frequency_eV": 4.53, "resistivity_times_mean_free_path_along_best_axis_1e-16_ohm_m2": 9.49, "resistivity_times_mean_free_path_along_worst_axis_1e-16_ohm_m2": 11.3, "spin_polarisation_of_current_percent": -12}, "ground_state": {"method": "r²SCAN", "program": "dft", "energy_above_hull_meV_per_atom": 152, "magnetic_order": "ferromagnetic"}, "notes_on_the_results": {"notes": ["The plasma frequency is 4.40 eV in the ab plane and 4.53 along c, with a root mean square of 4.44.", "The resistivity times λ is 11.3 × 10⁻¹⁶ Ω m² in the ab plane and 9.49 along c, with a harmonic mean of 10.6.", "The mean plasma frequency is 2.95 eV for the majority spin and 3.32 eV for the minority spin, which add in squares. In these sums the two spins have 0.21 and 0.49 states per eV and atom, with root-mean-square velocities of 4.57 and 3.38 × 10⁵ m/s. With one relaxation time, the current's spin polarisation is 12%, in favour of the minority spin."]}, "run_times": {"this_property": ["r²SCAN single point with band energies, 3 runs (4 atoms, 3,888 k-points, spin-polarised): from 17 s (bands at 153 k-points) to 26 s (bands at 320 k-points) on 16 vCPUs (Intel Xeon), summing to 63 s.", "BoltzTraP2, band interpolation and Boltzmann transport, 2 runs (4 atoms, 11 bands): 10 s (153 irreducible k-points) and 11 s (330 irreducible k-points) on 4 vCPUs (AMD EPYC).", "Together these used 18 vCPU-minutes."]}}